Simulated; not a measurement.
{"formula": "GdVO4", "space_group": "I4_1/amd", "property": "the elastic constants, and the bulk, shear and Young's moduli, in a hybrid", "method": {"name": "small strains in a hybrid, starting from the crystal as relaxed in PBE0", "program": "dft", "run_in": "PBE0", "as_run": ["The DFT code strained the relaxed crystal in PBE0. Its stresses aren't corrected for its coarse k-mesh, since we make no such correction for a magnetic insulator."], "in_general": "The crystal is strained slightly along each independent direction, in the hybrid that relaxed it and its own magnetic order. Each cell's atoms are relaxed on a coarse k-mesh, and r²SCAN's change of stress on a fine one corrects for that, except in a magnetic or correlated insulator, or where a strain nearly closes r²SCAN's gap. The moduli are Hill's means at 0 K. The DFT code relaxes the crystal and each strained cell's atoms, and gives the stresses. Our own scripts combine them and fit the constants."}, "notes": ["The DFT code strained the relaxed crystal in PBE0. Its stresses aren't corrected for its coarse k-mesh, since we make no such correction for a magnetic insulator."], "caution": "Some of these results are doubtful; see the notes after them.", "structure": {"origin_choice": 2, "cell": {"a": 7.22, "c": 6.325}, "sites": [["Gd", "4a", 0, 0.75, 0.125], ["V", "4b", 0, 0.25, 0.375], ["O", "16h", 0, 0.069, 0.2041]], "relaxed_in": "PBE0", "starting_structure": "a measured one from the Crystallography Open Database"}, "values": {"bulk_modulus_in_GPa": 131, "shear_modulus_in_GPa": 49, "Young's_modulus_in_GPa": 132}, "notes_on_the_results": {"notes": ["Elastic constants in GPa (atoms relaxed under strains of about 1%, x along a and y in the plane of a and b): C₁₁ = 233, C₁₂ = 42.7, C₁₃ = 85.1, C₃₃ = 319, C₄₄ = 47.0, C₆₆ = 15.4.", "A polycrystal, by Hill's mean: bulk modulus 131 GPa, shear modulus 49.4 GPa, Young's modulus 132 GPa, Poisson's ratio 0.33. The crystal is so anisotropic that the mean is only a rough guide, since Reuss's and Voigt's bounds put the shear modulus between 38.8 and 60.0 GPa."]}, "run_times": {"this_calculation": ["PBE0 relaxation in a fixed cell for the elastic constants, 5 runs (12 atoms, 3×3×3 k-mesh, spin-polarised): from 37 s (3 steps) to 58 s (4 steps) on 16 vCPUs, summing to 3.7 min."]}}